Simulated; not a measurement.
{"material": "amorphous B₄₄H₃₀N₂₆ at 2.040 g/cm³", "family": "covalent amorphous films", "design": {"base": "B", "second": "N", "second_percent": 26, "third": "H", "third_percent": 30, "fourth": null, "fourth_percent": 0, "packing": 77}, "nominal_atomic_percent": {"B": 44.0, "H": 30.0, "N": 26.0}, "method": "One cell of this glass, which learned potentials quenched from the melt and DFT then relaxed. One cell's values scatter about the glass's. Springs hindered gas molecules from forming while it was hot, and where there is Si they also hinder any O from bonding to C or H. The density is an input. So fast a quench leaves far more dangling bonds than a real film has, and the composition may really crystallise or unmix. VASP then calculated the cells in r²SCAN+rVV10 at one k-point, without spin. A cell counts as relaxed if no force is over 0.15 eV/Å. A learned potential proposes how the ions follow a strain or a field, and directions in which it slides are pinned. That can leave one cell's modulus a fifth too high. The moduli are Voigt's averages, an upper bound. Neighbours are counted within 0.4 Å of the sum of their covalent radii but not across four-membered rings, and their means are over the atoms other than hydrogen. The mean bond length averages each kind of bond's median, and leaves out bonds to hydrogen. The formation energy is from the elements' crystals and molecules, whose runs had their own cutoff and k-meshes, with no correction. The electrons' responses are plain r²SCAN's. The spectrum is of independent electrons on a finer mesh, with the empty bands raised by HSE06's shift. The index is at 633 nm, from ε∞ in a finite field, with that spectrum's dispersion. A defect's absorption can pull a cell's index below √ε∞.", "check_against_measurements": {"summary": "Against measurements on deposited films, at their measured densities, this method's mean error, and its root-mean-square error in a change, were: Young's modulus 15% high and 31% (9 cases, and 4 with no value); index 31% high and 76% (10 cases, and 7 with no value); dielectric constant κ 4% low and 23% (13 cases, and 1 with no value). Over amorphous materials of all sorts, they were 1% high and 2% for 50 bond lengths, and 1% high and 13% for 53 coordination numbers. The index did no better than predicting no change. No formation energy or thermal conductivity was compared.", "properties": {"Young's modulus": {"bar": "missed, with an error in a change of 31%, against a bar of 22% and 143% for predicting no change", "least_change_taken_as_resolved": "37%"}, "dielectric constant κ": {"bar": "missed, with an error in a change of 23%, against a bar of 15% and 40% for predicting no change", "least_change_taken_as_resolved": "27%"}, "mean bond length": {"bar": "missed, with an error in a change of 2.7% among films, against a bar of 2% and 22% for predicting no change", "least_change_taken_as_resolved": "4%"}, "mean coordination number": {"bar": "missed, with an error in a change of 13% (15% among films), against a bar of 10% and 69% for predicting no change", "least_change_taken_as_resolved": "17%"}}, "failed": {"refractive index": "an error in a change of 76%, against a bar of 3.5% and 18% for predicting no change"}}, "atoms_in_the_cell": {"B": 55, "H": 38, "N": 33}, "density_g_per_cm3": 2.04, "youngs_modulus_gpa": 164.138, "mean_coordination": 3.807, "mean_bond_length_angstrom": 1.566, "formation_energy_ev_per_atom": -0.483, "pressure_gpa": 3.572, "bulk_modulus_gpa": 114.111, "shear_modulus_gpa": 65.12, "failures": [], "structure_from_the_learned_potential": {"cubic_cell_side_angstrom": 9.624, "positions_angstrom": {"B": [[1.992, 0.08, 4.18], [7.477, 2.536, 6.126], [2.624, 0.769, 1.906], [3.929, 5.931, 4.681], [3.993, 1.607, 8.054], [7.269, 0.679, 7.85], [0.503, 7.167, 1.996], [5.404, 2.232, 7.316], [5.004, 4.017, 3.233], [7.977, 4.016, 1.673], [3.953, 6.062, 9.491], [7.293, 2.492, 0.927], [7.983, 4.755, 5.051], [2.248, 3.921, 7.092], [0.484, 1.722, 9.615], [8.732, 1.366, 0.874], [3.311, 9.545, 6.363], [5.379, 0.799, 2.627], [1.044, 5.072, 5.841], [1.749, 2.569, 5.148], [2.632, 7.016, 6.268], [8.833, 2.79, 9.156], [6.116, 6.178, 4.074], [8.528, 2.436, 2.249], [4.699, 2.291, 3.432], [4.649, 4.439, 1.589], [6.507, 8.051, 8.912], [5.633, 4.178, 5.758], [4.209, 1.756, 1.814], [1.975, 7.481, 0.14], [3.656, 3.307, 2.411], [8.495, 6.871, 3.76], [4.954, 6.257, 7.163], [3.823, 8.221, 8.274], [9.102, 4.417, 0.396], [0.065, 3.744, 1.923], [7.615, 7.599, 1.526], [0.813, 3.303, 0.413], [1.553, 6.603, 4.172], [3.805, 3.97, 7.781], [9.172, 7.668, 9.33], [0.075, 2.862, 5.168], [8.268, 8.253, 6.993], [4.443, 3.032, 0.694], [5.201, 7.098, 1.532], [5.681, 1.76, 0.873], [4.235, 9.177, 2.794], [7.571, 3.879, 0.02], [1.715, 1.799, 6.762], [3.123, 0.255, 0.492], [5.693, 8.515, 6.568], [1.149, 8.297, 7.523], [5.394, 0.617, 9.326], [0.527, 2.086, 1.613], [3.163, 6.796, 2.252]], "H": [[7.481, 4.798, 2.392], [5.83, 2.962, 3.395], [3.053, 4.256, 5.124], [8.192, 2.037, 3.305], [0.883, 2.585, 4.17], [9.488, 5.439, 9.562], [2.681, 2.886, 9.21], [2.545, 3.565, 2.671], [5.792, 4.373, 2.203], [2.424, 9.375, 5.267], [6.889, 4.45, 8.859], [8.771, 2.7, 7.97], [7.288, 9.068, 5.347], [0.236, 8.711, 5.689], [2.496, 1.937, 4.484], [6.002, 6.314, 2.831], [8.432, 0.477, 7.777], [9.021, 1.137, 5.995], [7.884, 6.558, 8.195], [1.111, 0.93, 9.013], [0.817, 0.301, 4.133], [5.981, 5.8, 6.692], [0.105, 4.558, 4.068], [5.029, 0.32, 5.22], [5.396, 4.862, 8.74], [0.754, 1.223, 7.134], [0.19, 4.277, 7.737], [8.211, 8.873, 2.996], [6.54, 0.752, 2.868], [1.661, 2.827, 7.525], [6.772, 8.159, 3.441], [5.647, 7.198, 4.516], [1.508, 1.492, 2.207], [1.114, 5.607, 7.971], [0.698, 4.435, 2.653], [4.38, 2.103, 4.554], [1.752, 3.955, 0.114], [8.378, 0.24, 0.84]], "N": [[6.49, 9.53, 8.748], [8.691, 2.015, 5.624], [4.896, 3.476, 6.773], [0.022, 8.487, 6.651], [2.179, 3.989, 5.542], [3.232, 7.215, 9.151], [0.974, 4.811, 7.361], [2.63, 8.308, 7.076], [4.003, 9.613, 9.091], [7.045, 3.831, 5.607], [0.876, 7.867, 8.861], [7.974, 7.576, 8.342], [1.422, 6.492, 5.609], [2.838, 9.611, 3.117], [3.851, 6.345, 6.066], [4.535, 5.293, 8.378], [0.297, 6.888, 3.411], [2.887, 6.317, 3.666], [6.709, 1.767, 7.057], [5.098, 4.969, 4.452], [4.244, 7.885, 2.221], [4.241, 5.852, 1.278], [1.829, 7.103, 1.488], [6.416, 7.488, 0.755], [5.248, 7.698, 7.763], [7.111, 8.519, 6.179], [7.691, 7.989, 3.026], [8.974, 7.474, 1.092], [7.617, 5.981, 4.427], [3.034, 1.183, 7.005], [4.703, 9.27, 5.905], [9.441, 4.377, 5.051], [3.667, 2.856, 8.951]]}}, "structure_relaxed_by_dft": {"cubic_cell_side_angstrom": 9.624, "positions_angstrom": {"B": [[1.61, 9.318, 3.804], [7.483, 2.511, 6.09], [2.591, 0.888, 1.894], [3.929, 5.959, 4.709], [3.996, 1.763, 7.972], [7.313, 0.717, 7.869], [0.509, 7.164, 1.966], [5.429, 2.258, 7.298], [5.008, 4.053, 3.261], [8.032, 4.063, 1.651], [3.948, 6.051, 9.48], [7.287, 2.55, 0.981], [8.011, 4.718, 5.03], [2.275, 3.952, 7.096], [0.588, 1.801, 9.591], [8.845, 1.415, 0.855], [3.302, 9.474, 6.62], [5.333, 0.834, 2.712], [1.025, 5.009, 5.799], [1.75, 2.539, 5.161], [2.561, 7.048, 6.207], [8.938, 2.824, 9.108], [6.16, 6.19, 4.096], [8.568, 2.477, 2.23], [4.671, 2.343, 3.501], [4.692, 4.466, 1.585], [6.584, 8.077, 8.949], [5.658, 4.203, 5.749], [4.192, 1.804, 1.875], [1.96, 7.485, 0.087], [3.671, 3.372, 2.444], [8.525, 6.854, 3.766], [4.927, 6.283, 7.179], [4.118, 8.2, 8.623], [9.138, 4.451, 0.357], [0.122, 3.815, 1.897], [7.634, 7.627, 1.546], [0.925, 3.387, 0.417], [1.547, 6.559, 4.145], [3.831, 4.022, 7.786], [9.172, 7.657, 9.308], [0.094, 2.78, 5.181], [8.18, 8.172, 6.968], [4.491, 3.058, 0.712], [5.196, 7.162, 1.536], [5.728, 1.757, 0.99], [4.165, 9.209, 2.824], [7.637, 3.846, 9.595], [1.667, 1.743, 6.809], [3.139, 0.32, 0.523], [5.656, 8.524, 6.646], [1.042, 8.297, 7.42], [5.495, 0.599, 9.476], [0.622, 2.166, 1.615], [3.162, 6.815, 2.251]], "H": [[7.521, 4.89, 2.321], [5.832, 2.989, 3.453], [3.052, 4.208, 5.068], [8.251, 2.043, 3.284], [0.937, 2.512, 4.15], [9.495, 5.487, 9.533], [2.708, 2.919, 9.21], [2.57, 3.67, 2.734], [5.833, 4.387, 2.244], [1.699, 8.629, 4.748], [6.956, 4.452, 8.817], [8.898, 2.736, 7.921], [7.204, 9.073, 5.374], [0.095, 8.657, 5.623], [2.485, 1.768, 4.664], [6.065, 6.289, 2.867], [8.473, 0.506, 7.746], [8.96, 1.063, 5.977], [7.839, 6.517, 8.247], [1.233, 0.997, 9.016], [0.535, 0.197, 3.563], [5.958, 5.842, 6.68], [0.107, 4.46, 4.016], [4.903, 0.343, 5.356], [5.432, 4.879, 8.734], [0.704, 1.116, 7.105], [0.196, 4.2, 7.703], [8.24, 8.879, 3.045], [6.459, 0.783, 3.134], [1.697, 2.828, 7.549], [6.799, 8.163, 3.457], [5.707, 7.23, 4.515], [1.598, 1.744, 2.32], [1.004, 5.614, 7.899], [0.752, 4.502, 2.634], [4.336, 2.179, 4.631], [1.876, 4.074, 0.219], [8.484, 0.289, 0.862]], "N": [[6.568, 9.565, 8.798], [8.672, 1.942, 5.569], [4.931, 3.524, 6.784], [9.511, 8.41, 6.583], [2.209, 3.931, 5.55], [3.222, 7.208, 9.081], [0.951, 4.777, 7.327], [2.391, 8.368, 6.826], [4.135, 9.512, 9.298], [7.062, 3.818, 5.589], [0.858, 7.863, 8.798], [7.96, 7.539, 8.348], [1.38, 6.411, 5.575], [2.723, 9.618, 3.05], [3.828, 6.397, 6.086], [4.559, 5.307, 8.381], [0.301, 6.839, 3.37], [2.897, 6.308, 3.658], [6.732, 1.774, 7.058], [5.125, 5.014, 4.478], [4.244, 7.91, 2.257], [4.266, 5.879, 1.258], [1.834, 7.106, 1.448], [6.431, 7.527, 0.794], [5.312, 7.693, 7.859], [7.03, 8.499, 6.192], [7.723, 7.989, 3.049], [8.98, 7.489, 1.078], [7.649, 5.973, 4.457], [2.986, 1.168, 7.117], [4.629, 9.255, 6.031], [9.455, 4.299, 5.011], [3.698, 2.892, 8.959]]}}, "run_times": ["melt and quenches on learned NEPs in LAMMPS, and an anneal on PET-MAD-S 1.6, 6 runs (124 to 128 atoms): 4,509 to 8,427 s each on 4 vCPUs (AMD EPYC, Intel Xeon).", "r²SCAN+rVV10 relaxation in VASP, 6 runs (124 to 128 atoms): 323 to 902 s each on 16 vCPUs (AMD EPYC, Intel Xeon).", "r²SCAN response to a field in VASP, 4 runs (124 to 128 atoms): 588 to 1,208 s each on 16 vCPUs (AMD EPYC).", "r²SCAN+rVV10 force constants in VASP, 3 runs (126 to 128 atoms): 533 to 1,101 s each on 16 vCPUs (AMD EPYC).", "r²SCAN+rVV10 elastic constants in VASP, 5 runs (124 to 128 atoms): 646 to 1,423 s each on 16 vCPUs (AMD EPYC).", "HSE06 levels in VASP, 4 runs (124 to 128 atoms): 36 to 88 s each on 16 vCPUs (AMD EPYC, Intel Xeon).", "r²SCAN optical spectrum in VASP, 4 runs (124 to 128 atoms): 302 to 369 s each on 16 vCPUs (AMD EPYC, Intel Xeon).", "r²SCAN+rVV10 force constants in VASP, with no result: 423 s on 16 vCPUs (Intel Xeon).", "r²SCAN+rVV10 elastic constants in VASP, with no result: 490 s on 16 vCPUs (AMD EPYC)."]}